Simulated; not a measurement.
{"title": "H₂O breaking the last Si–N back bond of (*N)Si(OH)₃, on amorphous Si₃N₄ with 4.3 NH₂ and 4.3 NH per nm² (after 2 H₂O), at site 3", "sort": "cleavage of the last back bond", "process": "chemical etching, by neutral molecules or atoms in a vacuum, with no ions, light or solvent", "equation": "(*N)Si(OH)₃ + H₂O(g) → *NH + Si(OH)₄(g)", "notation": "A star marks an atom that is bound to the rest of the solid, a dot a dangling bond, and (g) one molecule or atom in the gas.", "surface": "amorphous Si₃N₄ with 4.3 NH₂ and 4.3 NH per nm². On the reacting Si atom, OH took the place of NH₂. The surface had already been through (*N)₃Si(OH) + H₂O(g) → (*N)₂Si(OH)₂ + *NH. Then came (*N)₂Si(OH)₂ + H₂O(g) → (*N)Si(OH)₃ + *NH. Each earlier step gave the lowest such product that a search found, whatever its barrier. The values are those of this slab's site 3 alone, and a glass's other sites can differ widely, even with the same formula.", "molecules": ["H₂O, water"], "series": [{"series": "A molecule breaks one of a surface atom's bonds (the etchant: H₂O; the surface: amorphous Si₃N₄ with 4.3 NH₂ and 4.3 NH per nm²; the site: 3; the bond: to *N (a back bond); the atom's end groups: (OH)₃; the atom's bonds to the solid: 1; the earlier steps: 2 × H₂O)", "what_changes": "the proton's relay", "here": "none"}, {"series": "A molecule breaks one of a surface atom's bonds (the etchant: H₂O; the proton's relay: none; the atom's end groups: (OH)₃; the atom's bonds to the solid: 1; the earlier steps: 2 × H₂O; the kind of bond: one to the solid)", "what_changes": "the surface and its site", "here": "amorphous Si₃N₄ with 4.3 NH₂ and 4.3 NH per nm²; site 3; (*N)Si(OH)₃; bond to *N (a back bond)"}, {"series": "A molecule breaks one of a surface atom's bonds (the etchant: H₂O; the proton's relay: none; the surface: amorphous Si₃N₄ with 4.3 NH₂ and 4.3 NH per nm²; the site: 3; the atom's end groups at first: (OH); the kind of bond: one to the solid; the earlier steps' gas: H₂O)", "what_changes": "the number of earlier steps on that atom", "here": "2, (*N)Si(OH)₃, bond to *N (a back bond)"}], "method": {"slab": "The slab was cut from a glass that learned NEP potentials quenched from the melt, and that r²SCAN+rVV10 relaxed to zero stress. Its lower part is held, and the cut bonds there are capped with H. The learned PET-MAD-S 1.6 annealed both the glass and the slab's top, and r²SCAN+rVV10 then chose among several forms. For this record DFT relaxed all but the 39 held atoms of the slab's 110 (Si₃₁N₄₅H₃₁O₃), in a periodic cell of 10.73 by 10.87 Å at 87° (1.16 nm²) that is 25 Å high. The cell's sides and the held atoms' places were set beforehand, with our DFT code, another plane-wave PAW code.", "dft": "Plane-wave PAW DFT in VASP 6.6.1, with a cutoff of 500 eV, the Γ point alone, Gaussian smearing of 0.01 eV and a dipole correction. Each gas is one molecule in a box, at the same cutoff. The PAW datasets are VASP's H_GW, N_GW_new, O_GW_new and Si, whose projectors are applied in real space on slabs. Structures were converged on r²SCAN+rVV10's own forces, to 0.03 eV/Å unless a doubt says otherwise, by our optimiser, in which a learned potential only chooses the next point. Each energy is then a single point from a fresh start, with its total moment held at a whole number. Where a closed shell on a slab had orbitals that polarise easily, or a narrow gap, a start with opposed moments was tried too, and a triplet if that won, if the gap was narrow or, in r²SCAN+rVV10, if one atom had filled and empty levels close together. A molecule with a small gap was tried at other total moments. Other methods began from r²SCAN+rVV10's moments, and on a slab kept an open shell's total. The lowest state is given, and that search can miss a lower one. The values in HSE06-D3(BJ), rev-vdW-DF2 and RPBE are such single points on r²SCAN+rVV10's structures, and not those methods' own minima or saddles. RPBE has no dispersion term, so can put a state that dispersion binds, as it does a large adsorbed molecule, far too high. Short launches in RPBE start each run, seed its spins, and print the charges of r²SCAN+rVV10's orbitals, which they then hold still. Their energies and forces, of which VASP can warn, aren't used. HSE06's exact exchange is on VASP's coarser grid (PRECFOCK = Fast), which by an estimate puts about 1% of such cases off by 0.02 to 0.05 eV, or over 10% of a small value.", "search": "Paths were searched with the potential PET-MAD (PET-MAD-S 1.6, learned from r²SCAN without spin), with D3(BJ) added. From 1 choice of reacting atoms it relaxed 179 poses with the bonds half made, tried to climb from 26 of them to saddles, and drove the bonds from 16 other starts, and found 28 paths, repeats included. 4 of the lowest paths were then tried in DFT. The record gives one that runs downhill from the gas if there is one, and otherwise the lowest, preferring those without side reactions. Each saddle has a negative curvature in DFT, and was followed down on both sides. A lower path, or another reaction altogether, may exist. Any barrier between the gas and the path's start wasn't searched for in DFT. Beside those counts, a second search from 37 new starts, with another learned potential, offered DFT two further paths. The lowest product was also sought by a second search, from new starts. DFT also relaxed an adsorbed form that an earlier search had met on this surface, for this step or another. That gave the adsorbed complex.", "clusters": "A value “on a cluster” is the slab's in HSE06-D3(BJ), plus the named method's less HSE06-D3(BJ)'s on H11NO4Si3, which is cut from each structure around the reacting atoms, with H on its 6 cut bonds. A gas is its own cluster. Those runs are PySCF's, all-electron and scalar-relativistic (X2C), with density fitting and no counterpoise correction. The functionals are in x2c-TZVPPall with added diffuse functions, and the VV10 and rVV10 terms are evaluated on densities that were converged without them. CCSD(T) is on restricted Hartree–Fock orbitals in x2c-TZVPPall, with a frozen core, and without the empty natural orbitals that MP2 and HSE06 hardly fill. MP2 adds those orbitals and the step to x2c-QZVPPall with diffuse functions, without extrapolating. Whatever the cluster leaves out, such as most of a molecule's binding by dispersion, stays the hybrid's. As a test of the cut, the change from r²SCAN+rVV10 to HSE06-D3(BJ) in the barrier differs by 0.00 eV between cluster and slab, or 0% of that value. In six steps of deposition, ωB97M-V's values on a cluster lay a mean 0.07 eV (6%) from its values on the whole slab in our DFT code, mostly binding more, and 0.19 eV (25%) for one adsorption.", "zero_point_terms": "They are harmonic, from the vibrations of 13 atoms at and around the reacting bonds, with all the others held. DFT's are from central differences of 0.03 Å, which soften the turning of an X–H, so that a free H₂'s or HF's reads up to about 200i cm⁻¹. "}, "known_errors": ["Where 17 saddles from the same search were set against experiments, mostly for small molecules on silicon and metals, r²SCAN+rVV10's energy from the gas was off by 0.38 eV on average (70% of their mean size), and too low in 16. Against seven measured activation energies of eliminations from silanes, halodisilanes and germanes in the gas, r²SCAN+rVV10 with zero-point terms was off by 0.18 eV on average (8%), and missed our mark on the changes between like reactions (0.28 eV off, or about 100% of their mean size). On those molecules ωB97M-V (7%) and CCSD(T) (5%) met our marks. The highest step of one atom's removal didn't predict the measured activation energies of eight whole etches of Si and SiO₂, and missed our mark. Three of those, all by halogens or their atoms, had a stage for which no path to a stable product was found, and the other five were off by 0.8 eV on average (about 80%). These checks, and any counts of repeated searches, are from calculations in our DFT code, another code. The quickest 26 of 28 steps that were searched afresh in both codes had the same sort of outcome, though in one a search found only a part of the path. Their r²SCAN+rVV10 barriers and other energies differed by a mean 0.018 eV (under 2%), and by at most 0.05 eV but for two reaction energies (0.13 and 0.28 eV), whose searches probably found different products. The other 2 weren't compared.", "In a random 44 steps with a whole barrier, a harder search from another seed moved that by a mean 0.04 eV (3%), and lowered no highest saddle by over 0.05 eV, but in two it found only a barrier 0.3 or 0.5 eV (5 or 48%) higher. Of eight with a partial or stray path, it lowered one by 1.05 eV (75% of those barriers' mean). Of 11 with no barrier, it gave a saddle in one. ", "Energies are electronic ones, extrapolated to no smearing, with no zero-point, thermal or entropy terms and no spin–orbit coupling. They hold for this slab and coverage, and the slab's size wasn't varied for this case.", "A surface that earlier steps prepared may not be in its lowest form. "], "doubts": ["This is one patch of 1.2 nm² of one glass, whose sites differ from each other and from other patches'. Its top has tetrahedra that share an edge, which may be unusually reactive."], "reacting_bonds": {"mechanism_searched": "The reacting Si atom gains OH, and the N atom from which it parts gains H.", "site_and_mechanism": "directly", "bonds_to_form": ["Si63–O111", "N66–H112"], "bonds_to_break": ["O111–H112", "Si63–N66"]}, "outcome": "One saddle was found on the path.", "values": [{"quantity": "barrier", "definition": "The energy of the saddle less that of the adsorbed complex. The path itself starts 0.09 eV above the latter, and no barrier between those two was calculated.", "eV": {"r²SCAN+rVV10": 1.66, "CCSD(T) on a cluster": 1.89, "HSE06-D3(BJ)": 1.78, "rev-vdW-DF2": 1.61, "RPBE": 1.81, "ωB97M-V on a cluster": 1.82}, "agreement": "The slab's 3 methods with dispersion span 0.17 eV, or 10% of r²SCAN+rVV10's value.", "zero_point_term_to_add_eV": {"r²SCAN+rVV10": -0.09}}, {"quantity": "saddle's energy from the gas", "definition": "The energy of the saddle less that of the reactants apart. It's negative where the saddle lies below the gas's level.", "eV": {"r²SCAN+rVV10": 1.06, "CCSD(T) on a cluster": 1.33, "HSE06-D3(BJ)": 1.2, "rev-vdW-DF2": 1.06, "RPBE": 1.6, "ωB97M-V on a cluster": 1.26}, "agreement": "The slab's 3 methods with dispersion agree on the sign, and span 0.14 eV, or 13% of r²SCAN+rVV10's value. RPBE, without dispersion, has the same sign as r²SCAN+rVV10.", "zero_point_term_to_add_eV": {"r²SCAN+rVV10": 0.01}}, {"quantity": "reverse barrier", "definition": "The energy of the saddle less that of the path's end.", "eV": {"r²SCAN+rVV10": 2.21, "CCSD(T) on a cluster": 2.38, "HSE06-D3(BJ)": 2.25, "rev-vdW-DF2": 2.1, "RPBE": 2.43, "ωB97M-V on a cluster": 2.33}, "agreement": "The slab's 3 methods with dispersion span 0.15 eV, or 7% of r²SCAN+rVV10's value.", "zero_point_term_to_add_eV": {"r²SCAN+rVV10": -0.08}}, {"quantity": "adsorption energy", "definition": "The energy of the adsorbed complex less that of the reactants apart. It's negative where the gas binds, before it reacts. Only places near the reacting sites were searched.", "eV": {"r²SCAN+rVV10": -0.59, "CCSD(T) on a cluster": -0.56, "HSE06-D3(BJ)": -0.58, "rev-vdW-DF2": -0.55, "RPBE": -0.21, "ωB97M-V on a cluster": -0.56}, "agreement": "The slab's 3 methods with dispersion agree on the sign, and span 0.04 eV, or 7% of r²SCAN+rVV10's value. RPBE, without dispersion, has the same sign as r²SCAN+rVV10.", "zero_point_term_to_add_eV": {"r²SCAN+rVV10": 0.09}}, {"quantity": "reaction energy", "definition": "The energy of the products apart less that of the reactants apart. It's negative where the step releases energy. The surface after was relaxed from this path's end, and may not be in its lowest form.", "eV": {"r²SCAN+rVV10": 0.04, "CCSD(T) on a cluster": 0.11, "HSE06-D3(BJ)": 0.15, "rev-vdW-DF2": 0.07, "RPBE": -0.84, "ωB97M-V on a cluster": 0.11}, "agreement": "The slab's 3 methods with dispersion agree on the sign, and span 0.11 eV. RPBE, without dispersion, has the opposite sign to r²SCAN+rVV10.", "zero_point_term_to_add_eV": {"r²SCAN+rVV10": 0.02}}, {"quantity": "reaction energy before anything leaves", "definition": "The energy of the path's end less that of the reactants apart.", "eV": {"r²SCAN+rVV10": -1.15, "CCSD(T) on a cluster": -1.05, "HSE06-D3(BJ)": -1.05, "rev-vdW-DF2": -1.04, "RPBE": -0.83, "ωB97M-V on a cluster": -1.07}, "agreement": "The slab's 3 methods with dispersion agree on the sign, and span 0.11 eV, or 10% of r²SCAN+rVV10's value. RPBE, without dispersion, has the same sign as r²SCAN+rVV10.", "zero_point_term_to_add_eV": {"r²SCAN+rVV10": 0.08}}, {"quantity": "desorption energy of what leaves", "definition": "The energy of the products apart less that of the path's end. It includes the surface's relaxation afterwards, and no barrier to it was searched for.", "eV": {"r²SCAN+rVV10": 1.19, "CCSD(T) on a cluster": 1.16, "HSE06-D3(BJ)": 1.2, "rev-vdW-DF2": 1.11, "RPBE": -0.01, "ωB97M-V on a cluster": 1.19}, "agreement": "The slab's 3 methods with dispersion agree on the sign, and span 0.09 eV, or 8% of r²SCAN+rVV10's value.", "zero_point_term_to_add_eV": {"r²SCAN+rVV10": -0.06}}], "rate_constants": {"about": "log₁₀ of rates in s⁻¹ over one saddle at one site, by harmonic transition-state theory. Each takes its method's energies, and r²SCAN+rVV10's quantum vibrations of the atoms that the zero-point terms cover, with those under 50 cm⁻¹ raised to that. The spread is that of the methods with dispersion. It isn't the whole error, since tunnelling, other paths, anharmonic motion and the other atoms' entropy are left out. None is given where a barrier is too low for the theory, or from a molecule that the method binds by under 3kT. They haven't been checked against measurements, and aren't rates of growth or etching.", "tables": [{"of": "From the gas over the saddle. It's for a free site and an ideal gas at 1 Torr, and holds while adsorbed molecules mostly desorb again. None is given where they would mostly fill the site.", "rates": [{"celsius": 25, "log10_per_second": {"r²SCAN+rVV10": -15.7, "CCSD(T) on a cluster": -20.3, "HSE06-D3(BJ)": -18.0, "rev-vdW-DF2": -15.7, "RPBE": -24.7, "ωB97M-V on a cluster": -19.0}, "spread_in_decades": 4.6}, {"celsius": 250, "log10_per_second": {"r²SCAN+rVV10": -8.1, "CCSD(T) on a cluster": -10.7, "HSE06-D3(BJ)": -9.4, "rev-vdW-DF2": -8.1, "RPBE": -13.3, "ωB97M-V on a cluster": -10.0}, "spread_in_decades": 2.6}, {"celsius": 600, "log10_per_second": {"r²SCAN+rVV10": -3.9, "CCSD(T) on a cluster": -5.5, "HSE06-D3(BJ)": -4.7, "rev-vdW-DF2": -3.9, "RPBE": -7.0, "ωB97M-V on a cluster": -5.1}, "spread_in_decades": 1.6}]}, {"of": "From the adsorbed complex over the saddle. The molecule can desorb instead, so this doesn't rank gases by how readily they react.", "rates": [{"celsius": 25, "log10_per_second": {"r²SCAN+rVV10": -14.3, "CCSD(T) on a cluster": -18.3, "HSE06-D3(BJ)": -16.3, "rev-vdW-DF2": -13.6, "RPBE": -16.9, "ωB97M-V on a cluster": -17.1}, "spread_in_decades": 4.7}, {"celsius": 250, "log10_per_second": {"r²SCAN+rVV10": -3.0, "CCSD(T) on a cluster": -5.2, "HSE06-D3(BJ)": -4.1, "rev-vdW-DF2": -2.6, "RPBE": null, "ωB97M-V on a cluster": -4.6}, "spread_in_decades": 2.6}, {"celsius": 600, "log10_per_second": {"r²SCAN+rVV10": 3.1, "CCSD(T) on a cluster": 1.7, "HSE06-D3(BJ)": 2.4, "rev-vdW-DF2": 3.3, "RPBE": null, "ωB97M-V on a cluster": 2.1}, "spread_in_decades": 1.6}]}, {"of": "Backwards from the path's end over the saddle. The molecule can desorb instead, so this doesn't rank gases by how readily they react.", "rates": [{"celsius": 25, "log10_per_second": {"r²SCAN+rVV10": -24.4, "CCSD(T) on a cluster": -27.2, "HSE06-D3(BJ)": -25.0, "rev-vdW-DF2": -22.5, "RPBE": null, "ωB97M-V on a cluster": -26.5}, "spread_in_decades": 4.7}, {"celsius": 250, "log10_per_second": {"r²SCAN+rVV10": -8.8, "CCSD(T) on a cluster": -10.5, "HSE06-D3(BJ)": -9.2, "rev-vdW-DF2": -7.8, "RPBE": null, "ωB97M-V on a cluster": -10.1}, "spread_in_decades": 2.7}, {"celsius": 600, "log10_per_second": {"r²SCAN+rVV10": -0.6, "CCSD(T) on a cluster": -1.5, "HSE06-D3(BJ)": -0.8, "rev-vdW-DF2": 0.1, "RPBE": null, "ωB97M-V on a cluster": -1.3}, "spread_in_decades": 1.6}]}]}, "notes": ["A separate search over sites and conformers found no product of this equation alone that lies more than 0.05 eV below this path's."], "states": {"about": "All of these are r²SCAN+rVV10's, unless a key names another method. An atom's number is its place in the cell, and a bonded neighbour is any atom within about 1.3 times the sum of the covalent radii, which at a saddle can be a mere contact. Energies count from the surface before the step, with any arriving gas far away. An imaginary wavenumber is from DFT's curvature along a direction that the optimiser's model gave, so its size is roughly a lower limit. Stiff vibrations are the harmonic ones above 1300 cm⁻¹, of the atoms around the reacting bonds alone. A slab's gap and edges are those of the whole thin slab at its k-points, surface states and underside included, so they aren't the material's own. Where a molecule has no bound empty level, its LUMO is a state of its box. The dipole is the whole cell's, and is positive where its positive end is on top. Bader's charges are from VASP's smooth valence density, in basins that critic2 found, and in tests lay up to 0.23 e from those of our DFT code (about 6% of Si's, and 10% of H's). ", "in_order": [{"state": "the surface before the step", "is": "a minimum", "lengths_Å": {"Si63–N66": 1.75}, "stiff_vibrations_per_cm": [3307, 3556, 3723], "bonded_neighbours_Å": {"Si63": "O105 1.62, O103 1.64, O108 1.64, N66 1.75", "N66": "Si63 1.75, Si71 1.76, Si51 1.76"}, "bader_charges_e": {"Si63": 3.18, "N66": -2.31}, "gap_eV": {"r²SCAN+rVV10": 4.05, "HSE06-D3(BJ)": 4.82}, "band_edges_from_the_vacuum_eV": {"r²SCAN+rVV10": {"highest_filled": -5.31, "lowest_empty": -1.26}, "HSE06-D3(BJ)": {"highest_filled": -5.97, "lowest_empty": -1.15}}, "dipole_e_Å": -0.03}, {"state": "the arriving gas", "is": "a molecule of H₂O", "lengths_Å": {"O111–H112": 0.96}, "stiff_vibrations_per_cm": [1629, 3778, 3882], "bonded_neighbours_Å": {"O111": "H112 0.96, H113 0.96", "H112": "O111 0.96"}, "bader_charges_e": {"O111": -1.25, "H112": 0.62}, "homo_lumo_gap_eV": {"r²SCAN+rVV10": 7.19, "HSE06-D3(BJ)": 7.95}}, {"state": "the adsorbed complex", "is": "a minimum off the path, the lowest that was found with the gas whole, which may lie at another site", "energy_eV": -0.59, "lengths_Å": {"O111–H112": 0.96, "H113–O103": 1.77, "O111–H98": 1.95}, "stiff_vibrations_per_cm": [1647, 3239, 3472, 3566, 3673, 3842], "bonded_neighbours_Å": {"H98": "N97 1.02", "O103": "H104 0.97, Si63 1.65", "O111": "H112 0.96, H113 0.98", "H112": "O111 0.96", "H113": "O111 0.98"}, "bader_charges_e": {"H98": 0.5, "O103": -1.47, "O111": -1.31, "H112": 0.64, "H113": 0.68, "sum over the atoms from the gas": 0.0}, "gap_eV": {"r²SCAN+rVV10": 4.02, "HSE06-D3(BJ)": 4.73}, "dipole_e_Å": 0.14}, {"state": "the path's start", "is": "a minimum", "energy_eV": -0.51, "lengths_Å": {"Si63–O111": 3.85, "N66–H112": 3.3, "O111–H112": 0.97, "Si63–N66": 1.75}}, {"state": "the saddle", "is": "a saddle", "energy_eV": 1.06, "lengths_Å": {"Si63–O111": 1.89, "N66–H112": 1.35, "O111–H112": 1.17, "Si63–N66": 2.0}, "angles_deg": {"H112–O111–Si63": 78, "N66–Si63–O111": 74, "O111–H112–N66": 136, "Si63–N66–H112": 71}, "imaginary_wavenumber_per_cm": 989, "stiff_vibrations_per_cm": [1426, 1787, 3253, 3728, 3772, 3845], "bonded_neighbours_Å": {"Si63": "O103 1.66, O108 1.67, O105 1.67, O111 1.89, N66 2.00", "N66": "H112 1.35, Si71 1.77, Si51 1.80, Si63 2.00", "O111": "H113 0.97, H112 1.17, Si63 1.89", "H112": "O111 1.17, N66 1.35"}, "bader_charges_e": {"Si63": 3.18, "N66": -2.18, "O111": -1.35, "H112": 0.57}, "gap_eV": {"r²SCAN+rVV10": 3.96, "HSE06-D3(BJ)": 4.66}, "dipole_e_Å": 0.13}, {"state": "the path's end", "is": "a minimum", "energy_eV": -1.15, "lengths_Å": {"Si63–O111": 1.63, "N66–H112": 1.02, "O111–H112": 2.19, "Si63–N66": 3.5}, "stiff_vibrations_per_cm": [3196, 3380, 3424, 3448, 3857], "bonded_neighbours_Å": {"Si63": "O103 1.62, O111 1.63, O105 1.64, O108 1.64", "N66": "H112 1.02, Si71 1.73, Si51 1.74", "O111": "H113 0.99, Si63 1.63", "H112": "N66 1.02"}, "bader_charges_e": {"Si63": 3.22, "N66": -1.99, "O111": -1.5, "H112": 0.44}, "gap_eV": {"r²SCAN+rVV10": 3.97, "HSE06-D3(BJ)": 4.63}, "dipole_e_Å": 0.22}, {"state": "the surface after the step", "is": "a minimum", "lengths_Å": {"N66–H112": 1.02}, "stiff_vibrations_per_cm": [3444], "bonded_neighbours_Å": {"N66": "H112 1.02, Si71 1.71, Si51 1.73", "H112": "N66 1.02"}, "bader_charges_e": {"N66": -2.0, "H112": 0.44}, "gap_eV": {"r²SCAN+rVV10": 3.87, "HSE06-D3(BJ)": 4.46}, "band_edges_from_the_vacuum_eV": {"r²SCAN+rVV10": {"highest_filled": -4.65, "lowest_empty": -0.78}, "HSE06-D3(BJ)": {"highest_filled": -5.3, "lowest_empty": -0.84}}, "dipole_e_Å": 0.4}, {"state": "the leaving gas", "is": "a molecule of SiH₄O₄", "lengths_Å": {"Si63–O111": 1.63}, "stiff_vibrations_per_cm": [3856, 3859, 3859, 3863], "bonded_neighbours_Å": {"Si63": "O111 1.63, O108 1.63, O105 1.63, O103 1.63", "O111": "H113 0.96, Si63 1.63"}, "bader_charges_e": {"Si63": 3.23, "O111": -1.46}, "homo_lumo_gap_eV": {"r²SCAN+rVV10": 7.22, "HSE06-D3(BJ)": 7.94}}]}, "structures": {"about": "Positions in Å of the reacting groups and the atoms that hold them, with the vacuum along +z. The minima and saddles are r²SCAN+rVV10's. The slab is periodic in its plane, so two bonded atoms may be printed a cell apart.", "the path's start": "Si51 3.60 2.46 11.72; Si63 2.39 3.83 14.23; N66 2.34 2.62 12.95; Si71 1.25 1.29 13.29; O103 3.56 4.96 14.09; H104 3.28 5.81 13.71; O105 2.65 3.15 15.69; H107 1.94 2.47 15.81; O108 0.92 4.56 14.22; H110 0.45 4.43 13.35; O111 4.33 0.78 15.56; H112 3.66 0.38 14.99; H113 3.91 1.61 15.83", "the saddle": "Si51 3.59 2.46 11.74; Si63 2.39 3.95 14.51; N66 2.39 2.55 13.07; Si71 1.21 1.26 13.32; O103 3.60 5.03 14.17; H104 3.27 5.86 13.80; O105 1.98 3.93 16.13; H107 1.11 4.32 16.27; O108 1.01 4.71 13.98; H110 0.58 4.38 13.16; O111 3.66 2.65 15.04; H112 3.21 2.16 14.07; H113 3.38 2.27 15.88", "the path's end": "Si51 3.62 2.44 11.65; Si63 2.05 5.19 15.10; N66 2.30 2.58 12.77; Si71 1.25 1.31 13.29; O103 3.22 5.71 14.10; H104 3.10 6.53 13.58; O105 1.89 6.32 16.27; H107 1.34 6.10 17.02; O108 0.58 5.04 14.40; H110 0.50 4.60 13.53; O111 2.54 3.74 15.67; H112 2.70 3.00 13.61; H113 1.90 3.00 15.55"}, "run_times": ["relaxations with the learned potential PET-MAD and D3(BJ), 2 runs (104 to 110 atoms): 175 to 658 s each on 8 vCPUs (AMD EPYC).", "search for the lowest product with the learned potential PET-MAD and D3(BJ), 3 runs (107 to 113 atoms): 530 to 845 s each on 16 vCPUs (AMD EPYC).", "search for the step's paths with the learned potential PET-MAD and D3(BJ) (113 atoms): 4,445 s on 16 vCPUs (AMD EPYC).", "starts for a second search with the learned potential PET-MAD and D3(BJ) (113 atoms): 928 s on 8 vCPUs (AMD EPYC).", "searches for saddles and their ends with a learned potential, and not DFT (113 atoms): 260 s on one shared H100.", "single points on a second search's paths with the learned potential PET-MAD and D3(BJ) (113 atoms): 235 s on 4 vCPUs (Intel Xeon).", "first guesses at the step's saddles with the learned potential PET-MAD and D3(BJ) (113 atoms): 814 s on 16 vCPUs (AMD EPYC).", "relaxations with a learned potential, and not DFT (104 atoms): 26 s on one shared H100.", "checks of the proposed structures with the learned potential PET-MAD and D3(BJ) (113 atoms): 88 s on 8 vCPUs (AMD EPYC).", "single points of a molecule or a capped cluster in HSE06-D3(BJ), ωB97M-V, r²SCAN+rVV10, in a triple-zeta basis, in PySCF, 7 runs (3 to 19 atoms): 12 to 156 s each on 8 vCPUs (AMD EPYC).", "CCSD(T) of a molecule or a capped cluster in a triple-zeta basis, with MP2 in a quadruple-zeta one, in PySCF, 4 runs (16 to 19 atoms): 292 to 543 s each on 16 vCPUs (AMD EPYC).", "CCSD(T) of a molecule or a capped cluster in a triple-zeta basis, with MP2 in a quadruple-zeta one, in PySCF, 3 runs (3 to 10 atoms): 6 to 55 s each on 8 vCPUs (AMD EPYC)."]}